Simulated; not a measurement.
{"property": "hyperfine couplings of a paramagnetic defect, as ESR and ENDOR would see them", "host": "hexagonal La₂O₃", "formula": "La2O3", "defect": "F on a site of O next to Ge on a site of La", "symbol": "F_O–Ge_La", "charge": 1, "spin_S": "1/2", "lies_on": "site 1 of O's 2 kinds (6 La at a mean 2.73 Å in the crystal)", "method": "Every coupling is calculated by DFT, and not measured, in the plane-wave PAW program VASP 6.6.1 (a patched build), with the tensors as in Szász, Hornos, Marsman and Gali (Phys. Rev. B 88, 075202). Each is under its method's name: the screened hybrid HSE06; DD-PBE0, an unscreened hybrid with a share of 1/ε∞ = 0.225 of exact exchange (with ε∞ from r²SCAN in our DFT code); the meta-GGA r²SCAN; or the GGA PBEsol. With less exact exchange a trapped carrier tends to spread further. The cell has 120 sites, on r²SCAN's lattice from our DFT code, with the Γ point alone, a cutoff of 400 eV and the PAW files F, Ge_d_GW, La_GW and O. The starting structure and the spin came from an earlier search over sites, shapes and spins, in r²SCAN and HSE06 in our DFT code. HSE06 relaxed it at that spin, aiming at forces under 0.05 eV/Å. Each method was then made self-consistent at that one structure and spin, from HSE06's orbitals. The contact term includes VASP's perturbative term for the core's polarisation at F and O, which VASP finds with a GGA's potential in every method. It leaves out the frozen core's polarisation at Ge and La. No quadrupole coupling is given for La, as the field gradient there depends too much on the PAW file or on spin–orbit coupling. The calculation is scalar-relativistic, with no spin–orbit coupling, and so has no g shift and no orbital term. It has no vibrations either. Nuclear spins, moments and abundances are from EasySpin's table, after Stone (IAEA INDC(NDS)-0658 and 0650).", "lab_check": "For nuclei other than transition-metal guests' own, the method passed its check against 73 measured couplings of 45 centres: HSE06's median error in a coupling's size was 7%, with 65 within 30%. DD-PBE0's was 7%, r²SCAN's 10% and PBEsol's 19%. HSE06's median error in 16 measured quadrupole couplings' sizes was 8%, and 58 of 71 centres had the point group of their source's model. Signs weren't checked, and many of the measured values were read from abstracts or from others' tables. Another 8 measured centres have no finished calculation.", "known_error": "In tests in HSE06 on a few centres, the largest coupling of the atom with the most spin changed by up to 7% in a cell twice as large (5 centres, in SiC, AlN, Si₃N₄ and HfO₂), by up to 3% with a higher cutoff and finer grids (9 centres), and by under 1% when relaxed further (10). In the first two of those tests, weaker couplings changed by up to 11% and 6%. All of those were at the Γ point. For five more centres in smaller cells of InGaZnO₄, In₂O₃ and ZnO, three of them at a mean-value point, the higher cutoff and finer grids changed none by over 4%. In narrower gaps the spin reaches further, and the errors are larger: for Se⁺ in Si, in PBEsol, 512 sites on a mesh changed the nearest Si's coupling by about 20%, and a weaker one by over a factor of two. Each PAW file was tested on a few small radicals or free ions, against all-electron X2C in PySCF in the same functional, with the coupling's operator by our own code. Each isotope below has VASP's error in a for the worst test with s-like spin, and for the worst with pure p or d spin, whose a comes from polarisation alone, where there was such a test. Those errors are percentages of the all-electron HSE06 value, and a positive one lies on the side away from zero. With p or d spin, much of r²SCAN's and PBEsol's difference from HSE06 in a is this error in the core's treatment, so b and the atoms' spins compare the functionals more fairly. The field gradients weren't tested in that way. Quadrupole couplings of B, Zn, Ga, Ge and In may be somewhat off. Searching 61 defects again, with three times the random moves, found a lower state at 7 of their 183 stable charges (4%).", "definitions": "Couplings are for H = S·A·I, with the state's whole spin S, and include the sign of the isotope's magnetic moment. The isotropic part a is the contact term. The axial part b is half of the dipolar principal value of largest size, so an axial tensor has a + 2b along its axis and a − b across it. At g = 2, 28.0 MHz splits a line by 1 mT. Vzz is the electric field gradient's principal value of largest size, and η is |Vxx − Vyy|/|Vzz|. In the methods other than HSE06, b and Vzz are from the principal values whose axes lie nearest to HSE06's. An atom's spin is the net spin, in electrons, of all the space that is nearer to it than to any other atom, so a vacancy's is shared among its neighbours. The parts by angular momentum are those within its PAW sphere, which misses much of a diffuse orbital and can take in some of a neighbour's. Places are in Å from the defect's middle. They and the axes are in the Cartesian frame of the primitive cell below. A small v is a vacancy.", "notes": ["In the search this charge was never the lowest, at any Fermi level in the gap, so it would be seen only out of equilibrium, as after light or irradiation."], "structure_in_HSE06": {"in_words": "One Ge lies 0.55 Å from a 7-fold site of La, with 4 O at 1.88 to 1.93 Å. One F lies 0.30 Å from a 6-fold site of O, with 5 La at 2.54 to 2.91 Å and 6 O at 2.95 to 3.27 Å. Those two atoms are 3.30 Å apart.", "atoms_as_element_x_y_z_spin": ["Ge 0.00 -1.27 -1.06 0.43", "F 0.00 1.27 1.06 0.02", "O 0.00 -1.28 -2.93 0.00", "O 1.66 -0.29 -1.11 0.14", "O -1.66 -0.29 -1.11 0.14", "O 0.00 -3.20 -1.13 0.14", "La 0.00 3.33 2.55 0.00", "La 1.99 2.13 -0.54 0.00", "La -1.99 2.13 -0.54 0.00", "La 2.02 -0.24 2.49 0.00", "La -2.03 -0.24 2.49 0.00", "O 1.94 2.06 3.14 0.00", "O -1.94 2.06 3.14 0.00", "O 0.00 3.25 -1.17 0.00", "O 0.00 -1.28 3.10 0.01", "O 2.32 -2.57 1.11 0.01", "O -2.32 -2.57 1.11 0.01", "La 1.98 -0.14 -3.68 0.00", "La -1.98 -0.14 -3.68 0.00", "La 0.00 -3.55 -3.69 0.00", "O 1.96 4.34 0.98 0.00", "O -1.96 4.34 0.98 0.00"]}, "spin_on_all_atoms_by_element": {"HSE06": {"F": 0.02, "Ge": 0.43, "La": 0.06, "O": 0.5}, "DD-PBE0": {"F": 0.02, "Ge": 0.42, "La": 0.06, "O": 0.5}, "r²SCAN": {"F": 0.01, "Ge": 0.42, "La": 0.07, "O": 0.5}, "PBEsol": {"F": 0.01, "Ge": 0.38, "La": 0.09, "O": 0.51}}, "isotopes": {"⁷³Ge": {"I": "9/2", "γ/2π_MHz/T": -1.49, "Q_barn": -0.19, "natural_abundance_percent": 7.73, "tests_on_radicals": {"with s-like spin": {"all_electron_a_in_HSE06_MHz": -209, "VASP's_error_percent": {"HSE06": -3, "r²SCAN": -4, "PBEsol": 0}}, "with pure p spin": {"all_electron_a_in_HSE06_MHz": -60.2, "VASP's_error_percent": {"HSE06": -12, "r²SCAN": -18, "PBEsol": 1}}, "VASP's_error_in_b_in_HSE06_percent": -1}}, "¹⁹F": {"I": "1/2", "γ/2π_MHz/T": 40.078, "natural_abundance_percent": 100.0, "tests_on_radicals": {"with s-like spin": {"all_electron_a_in_HSE06_MHz": 999, "VASP's_error_percent": {"HSE06": -1, "r²SCAN": 7, "PBEsol": 0}}, "with pure p spin": {"all_electron_a_in_HSE06_MHz": 153, "VASP's_error_percent": {"HSE06": 32, "r²SCAN": 205, "PBEsol": 59}}, "VASP's_error_in_b_in_HSE06_percent": 1}}, "¹⁷O": {"I": "5/2", "γ/2π_MHz/T": -5.774, "Q_barn": -0.0256, "natural_abundance_percent": 0.038, "tests_on_radicals": {"with s-like spin": {"all_electron_a_in_HSE06_MHz": -275, "VASP's_error_percent": {"HSE06": 3, "r²SCAN": 15, "PBEsol": 6}}, "with pure p spin": {"all_electron_a_in_HSE06_MHz": -58.8, "VASP's_error_percent": {"HSE06": 5, "r²SCAN": 69, "PBEsol": 19}}, "VASP's_error_in_b_in_HSE06_percent": 2}}, "¹³⁹La": {"I": "7/2", "γ/2π_MHz/T": 6.061, "Q_barn": 0.2, "natural_abundance_percent": 99.91, "tests_on_radicals": {"with pure d spin": "none", "with s-like spin": {"all_electron_a_in_HSE06_MHz": 2920, "VASP's_error_percent": {"HSE06": -8, "r²SCAN": -11, "PBEsol": -17}}, "VASP's_error_in_b_in_HSE06_percent": -2}}}, "about_the_shells": "No symmetry was imposed on the runs. The approximate point group has those of the crystal's operations that keep the nearby atoms within 0.07 Å (0.2 Å in a flexible network, if its bonds match), and the main spins and their couplings within 15%, in HSE06 or on a mesh if one was run. Spins and tensors are averaged over it, since the supercell and its k-point often have less symmetry than the defect. Where they split like nuclei by more than that, the group found is too low. A shell is the nuclei of one element that lie about as far from the defect's middle and whose principal values match within about 5% of the largest, by symmetry or by chance. Its values are their mean, and its place, neighbours and axis are those of one of them. Only the defect's own atoms, those with the most spin and the most strongly coupled are given, and none that lies nearly as close to the defect's image in the next cell. The values are for one frozen structure, whose spin can be gathered on fewer atoms than ESR finds. A real centre that hops or tunnels between like distortions shows their average, and one on another of the host's sites may differ.", "approximate_point_group": "Cs", "shells": [{"nucleus": "⁷³Ge", "count": 1, "role": "the defect's own and the one with the most spin in HSE06", "place_Å": "0.00 -1.27 -1.06", "neighbours": "4 O at 1.88 to 1.93 Å", "spin_on_each_atom": {"HSE06": 0.43, "DD-PBE0": 0.425, "r²SCAN": 0.42, "PBEsol": 0.384}, "spin_in_its_sphere_in_HSE06": {"s": 0.191, "p": 0.082, "d": 0.009}, "isotropic_a_MHz": {"HSE06": -692, "DD-PBE0": -689, "r²SCAN": -672, "PBEsol": -644}, "axial_b_MHz": {"HSE06": -12.5, "DD-PBE0": -12.3, "r²SCAN": -12.1, "PBEsol": -9.61}, "principal_values_in_HSE06_MHz": [-717, -679, -679], "axis_of_b_in_HSE06": "0.00 -0.01 1.00", "quadrupole_coupling_eQVzz/h_MHz": {"HSE06": 25.5, "DD-PBE0": 24.8, "r²SCAN": 24.5, "PBEsol": 17.2}, "η_in_HSE06": 0.09}, {"nucleus": "¹⁹F", "count": 1, "role": "the defect's own", "place_Å": "0.00 1.27 1.06", "from_the_nearest_atom_with_the_most_spin_Å": 3.3, "neighbours": "5 La at 2.54 to 2.91 Å", "spin_on_each_atom": {"HSE06": 0.016, "DD-PBE0": 0.016, "r²SCAN": 0.015, "PBEsol": 0.015}, "spin_in_its_sphere_in_HSE06": {"p": 0.002}, "isotropic_a_MHz": {"HSE06": 36.1, "DD-PBE0": 36.1, "r²SCAN": 38.3, "PBEsol": 36.0}, "core's_part_of_a_in_HSE06_MHz": -2.86, "axial_b_MHz": {"HSE06": 6.49, "DD-PBE0": 6.42, "r²SCAN": 7.27, "PBEsol": 5.09}, "principal_values_in_HSE06_MHz": [49.0, 29.6, 29.5], "axis_of_b_in_HSE06": "0.00 0.94 0.33"}, {"nucleus": "¹⁷O", "count": 2, "place_Å": "1.66 -0.29 -1.11", "from_the_nearest_atom_with_the_most_spin_Å": 1.93, "neighbours": "1 Ge at 1.93 Å and 3 La at 2.50 to 2.58 Å", "spin_on_each_atom": {"HSE06": 0.141, "DD-PBE0": 0.141, "r²SCAN": 0.14, "PBEsol": 0.138}, "spin_in_its_sphere_in_HSE06": {"s": 0.012, "p": 0.103}, "isotropic_a_MHz": {"HSE06": -105, "DD-PBE0": -104, "r²SCAN": -107, "PBEsol": -93.6}, "core's_part_of_a_in_HSE06_MHz": 16.0, "axial_b_MHz": {"HSE06": -20.4, "DD-PBE0": -20.5, "r²SCAN": -20.2, "PBEsol": -18.5}, "principal_values_in_HSE06_MHz": [-146, -84.8, -84.3], "axis_of_b_in_HSE06": "0.78 0.47 -0.40", "quadrupole_coupling_eQVzz/h_MHz": {"HSE06": -4.61, "DD-PBE0": -4.6, "r²SCAN": -4.55, "PBEsol": -4.47}, "η_in_HSE06": 0.07}, {"nucleus": "¹⁷O", "count": 1, "place_Å": "0.00 -3.20 -1.13", "from_the_nearest_atom_with_the_most_spin_Å": 1.93, "neighbours": "1 Ge at 1.93 Å and 3 La at 2.50 to 2.58 Å", "spin_on_each_atom": {"HSE06": 0.139, "DD-PBE0": 0.139, "r²SCAN": 0.138, "PBEsol": 0.135}, "spin_in_its_sphere_in_HSE06": {"s": 0.012, "p": 0.102}, "isotropic_a_MHz": {"HSE06": -103, "DD-PBE0": -102, "r²SCAN": -105, "PBEsol": -91.8}, "core's_part_of_a_in_HSE06_MHz": 15.8, "axial_b_MHz": {"HSE06": -20.2, "DD-PBE0": -20.2, "r²SCAN": -19.9, "PBEsol": -18.2}, "principal_values_in_HSE06_MHz": [-143, -83.2, -82.7], "axis_of_b_in_HSE06": "0.00 0.92 0.40", "quadrupole_coupling_eQVzz/h_MHz": {"HSE06": -4.59, "DD-PBE0": -4.58, "r²SCAN": -4.53, "PBEsol": -4.44}, "η_in_HSE06": 0.07}, {"nucleus": "¹³⁹La", "count": 2, "place_Å": "1.99 2.13 -0.54", "from_the_nearest_atom_with_the_most_spin_Å": 3.97, "neighbours": "6 O at 2.33 to 2.69 Å and 1 F at 2.69 Å", "spin_on_each_atom": {"HSE06": 0.005, "DD-PBE0": 0.005, "r²SCAN": 0.006, "PBEsol": 0.008}, "spin_in_its_sphere_in_HSE06": {"p": 0.001, "d": 0.002, "f": 0.001}, "isotropic_a_MHz": {"HSE06": 15.1, "DD-PBE0": 15.5, "r²SCAN": 15.4, "PBEsol": 19.5}, "axial_b_MHz": {"HSE06": 1.7, "DD-PBE0": 1.74, "r²SCAN": 1.79, "PBEsol": 2.0}, "principal_values_in_HSE06_MHz": [18.5, 13.6, 13.3], "axis_of_b_in_HSE06": "-0.23 0.90 0.38"}, {"nucleus": "¹³⁹La", "count": 2, "place_Å": "-1.98 -0.14 -3.68", "from_the_nearest_atom_with_the_most_spin_Å": 3.47, "neighbours": "7 O at 2.34 to 2.69 Å", "spin_on_each_atom": {"HSE06": 0.005, "DD-PBE0": 0.005, "r²SCAN": 0.006, "PBEsol": 0.008}, "spin_in_its_sphere_in_HSE06": {"d": 0.002, "f": 0.001}, "isotropic_a_MHz": {"HSE06": 15.8, "DD-PBE0": 16.2, "r²SCAN": 16.3, "PBEsol": 21.0}, "axial_b_MHz": {"HSE06": 0.72, "DD-PBE0": 0.74, "r²SCAN": 0.77, "PBEsol": 0.83}, "principal_values_in_HSE06_MHz": [17.3, 15.4, 14.9], "axis_of_b_in_HSE06": "0.08 -0.03 1.00"}, {"nucleus": "¹³⁹La", "count": 1, "place_Å": "0.00 -3.55 -3.69", "from_the_nearest_atom_with_the_most_spin_Å": 3.48, "neighbours": "7 O at 2.34 to 2.70 Å", "spin_on_each_atom": {"HSE06": 0.004, "DD-PBE0": 0.005, "r²SCAN": 0.005, "PBEsol": 0.007}, "spin_in_its_sphere_in_HSE06": {"d": 0.002, "f": 0.001}, "isotropic_a_MHz": {"HSE06": 15.6, "DD-PBE0": 16.1, "r²SCAN": 16.0, "PBEsol": 21.1}, "axial_b_MHz": {"HSE06": 0.59, "DD-PBE0": 0.61, "r²SCAN": 0.62, "PBEsol": 0.64}, "principal_values_in_HSE06_MHz": [16.8, 15.2, 14.8], "axis_of_b_in_HSE06": "0.00 0.12 0.99"}, {"nucleus": "¹³⁹La", "count": 2, "place_Å": "1.96 -4.62 -0.50", "from_the_nearest_atom_with_the_most_spin_Å": 3.92, "neighbours": "7 O at 2.36 to 2.78 Å", "spin_on_each_atom": {"HSE06": 0.005, "DD-PBE0": 0.005, "r²SCAN": 0.005, "PBEsol": 0.007}, "spin_in_its_sphere_in_HSE06": {"d": 0.002, "f": 0.001}, "isotropic_a_MHz": {"HSE06": 9.32, "DD-PBE0": 9.55, "r²SCAN": 8.93, "PBEsol": 12.0}, "axial_b_MHz": {"HSE06": 1.33, "DD-PBE0": 1.37, "r²SCAN": 1.45, "PBEsol": 1.61}, "principal_values_in_HSE06_MHz": [12.0, 8.1, 7.88], "axis_of_b_in_HSE06": "0.90 -0.08 0.42"}], "agreement_between_methods": {"about": "Each is against HSE06. The overlap is 1 − Σ|s − s′|/Σ(|s| + |s′|) over all atoms, and is 1 where their spins are the same. The counts and the mean are over the shells above that have a principal value of 5 MHz or more in HSE06, and the mean is of the changes' sizes, in the principal value whose axis lies nearest to that of HSE06's largest. DD-PBE0 has nearly HSE06's share of exact exchange in this host, so their agreement is little test.", "DD-PBE0": {"overlap_of_the_atoms'_spins": 1.0, "shells_with_the_same_sign_of_a": "8 of 8", "same_strongest_shell": true, "mean_change_in_the_largest_principal_value_percent": 1}, "r²SCAN": {"overlap_of_the_atoms'_spins": 0.99, "shells_with_the_same_sign_of_a": "8 of 8", "same_strongest_shell": true, "mean_change_in_the_largest_principal_value_percent": 3}, "PBEsol": {"overlap_of_the_atoms'_spins": 0.94, "shells_with_the_same_sign_of_a": "8 of 8", "same_strongest_shell": true, "mean_change_in_the_largest_principal_value_percent": 19}}, "host_crystal": {"space_group": "P-3m1", "primitive_cell_Å": ["3.9352 0.0000 0.0000", "-1.9676 3.4080 0.0000", "0.0000 0.0000 6.1270"], "supercell_matrix": [[2, 4, 0], [2, -2, 0], [-1, -2, -2]], "nearest_image_Å": 13.6}, "run_times": ["a rough start in PBEsol or PBEsol+U, an HSE06 relaxation, and the couplings in HSE06 and then in the three other methods, in VASP (120 atoms): 12,085 s on 16 vCPUs (AMD EPYC)."]}